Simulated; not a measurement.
{"formula": "Cd2TeO5", "space_group": "C2/c", "property": "orbital make-up of the electronic states", "method": {"name": "r²SCAN, with Löwdin's projections of the states", "program": "our DFT code", "known_error": "In our tests on 61 crystals, our DFT code and VASP agreed within 0.05 eV on a centre and 1 point on a share nine times in ten, but another choice of orbitals often changes a share by 10 to 60% of itself, and typically moves a centre by 0.1 eV, or by 0.3 for an early metal's d and 0.7 for a metal's p."}, "notes": ["Our DFT code projects the states on free atoms' orbitals, made orthogonal by Löwdin's method, and our own script averages over energy, so counts and shares are approximate.", "A shell's centre is the mean energy of the middle 80% of its filled states, over all its element's atoms, and its marks are the means around their 10% and 90% points. Its count includes its share of the bonds, so a formally empty shell has one too.", "What a shell has below the lowest energy that is counted, as in the 2s bands of N, O and F, is left out, so its count can be short.", "In our tests against measurement (in arXiv:1505.05245 and arXiv:2007.11150), r²SCAN put the d states of Zn and Cd 1.6 to 3.2 eV too high.", "Energies are from the valence-band top, and states are counted down to −12 eV, or −17 for Cd 4d and Te 5s. A shell may have gaps between its marks, so its centre is a mean and needn't be a level. Weight in a distant band can pull a mark far out, and the centre too.", "The shares of the highest filled and the lowest empty state are means over any states that are degenerate with them. Those within 0.3 eV can differ, since a flatter band nearby can outweigh that state.", "These states are calculated without spin–orbit coupling, which would split Te 5p.", "The remaining notes are on the crystal's structure and ground state.", "The gap of an oxide of Zn, Cd, In or tetravalent Sn in r²SCAN is often half the real one."], "caution": "Some of these results are doubtful; see the notes after them.", "structure": {"cell": {"a": 11.068, "b": 5.331, "c": 7.458, "beta": 110.57}, "sites": [["Cd", "8f", 0.1626, 0.4754, 0.3166], ["Te", "4a", 0, 0, 0], ["O", "4e", 0, 0.1301, 0.25], ["O", "8f", 0.113, 0.2702, 0.0128], ["O", "8f", 0.1486, 0.2108, 0.6098]], "relaxed_in": "r²SCAN", "starting_structure": "a calculated one from the Alexandria database"}, "values": {"filled_shells": {"Cd 4d": {"electrons_per_atom": 9.9, "centre_eV": -6.41, "lower_mark_eV": -7.0, "upper_mark_eV": -4.7}, "Te 5s": {"electrons_per_atom": 0.7, "centre_eV": -9.75, "lower_mark_eV": -10.6, "upper_mark_eV": -6.4}, "Te 5p": {"electrons_per_atom": 1.2, "centre_eV": -5.51, "lower_mark_eV": -7.8, "upper_mark_eV": -3.0}, "O 2p": {"electrons_per_atom": 5.1, "centre_eV": -2.57, "lower_mark_eV": -6.5, "upper_mark_eV": -0.6}}, "shares_within_0.3_eV_of_the_valence_band_top_percent": {"O 2p": 94, "Cd 4d": 5, "the rest": 1}, "shares_within_0.3_eV_of_the_conduction_band_bottom_percent": {"Te 5s": 15, "O 2p": 15, "the rest": 70}, "shares_of_the_highest_filled_state_percent": {"O 2p": 94, "Cd 4d": 5, "the rest": 1}, "shares_of_the_lowest_empty_state_percent": {"Te 5s": 15, "O 2p": 9, "the rest": 76}}, "ground_state": {"method": "r²SCAN", "program": "our DFT code", "energy_above_hull_meV_per_atom": 13, "magnetic_order": "none"}, "notes_on_the_results": {"notes": ["The rest of the states lies in shells that aren't named, such as most elements' outer s, or in no orbital, as between the atoms. At the conduction-band bottom it is so large that the named shells are a poor description. Most metals' empty p shells aren't projected on, so their neighbours' counts and shares take in part of that weight."]}, "run_times": {"this_property": ["Our DFT code, r²SCAN single point with density of states (16 atoms, 144 k-points, 1,152-point k-mesh for the density of states): 55 s on 16 vCPUs (Intel Xeon)."]}}